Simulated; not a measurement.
{"step": "cyclo[CH2CH2CH2CH2CH2CH2CH2CH2]* → cyclo[CH2CH2CH2CH2CH2CH2CH2CH]* + H*", "face": "Ir(211)", "about": "Part of a network of reactions for the thermal atomic layer deposition of Ir on itself. The slab was cut from the crystal at rev-vdW-DF2's lattice (a = 3.859 Å), and is 8.5 Å thick, with its lowest 50% of atoms held. It has (111) terraces three atoms wide, between (100) steps. In rev-vdW-DF2's tests of this slab with Cl, CO and an adatom, a finer k-mesh than the energies' moved an energy of adsorption by up to 0.008 eV (0.4%), a wider cell (where the site was the same) by 0.009 eV (0.5%), and more held layers by 0.02 eV (1.2%), where the percentages are of those energies' mean size.", "method": "Plane-wave PAW DFT in our DFT code. rev-vdW-DF2 made the structures and vibrations, from starts that learned potentials proposed, and r²SCAN+rVV10, optB88-vdW and RPBE are single points on those structures. optB88-vdW is close kin to rev-vdW-DF2, so their agreement shows little, and RPBE has no dispersion, so it binds large fragments too weakly. A star marks what is adsorbed. Each fragment is alone in its cell on a clean face, where a film that grows is crowded and rough. Energies are electronic, with no zero-point energy unless they say so. The slab is Ir72, with its lowest 36 atoms held, in a cell of 1.09 nm² by 27.5 Å, with a dipole correction. Its k-mesh is 2×2 shifted for structures and 3×3 shifted for energies, which are extrapolated from a Gaussian smearing of 0.2 eV. Each energy had a search for lower electronic states. rev-vdW-DF2's also tested for a magnet, and the other methods have spin only where it found one. Wavenumbers are with the slab held still, so by the reduced mass the stretch of a bond to one of its atoms is too low, by up to about half where that atom is much the lighter. Reactants and products are each at their lowest found, and apart, from runs that aren't among those timed here. Free molecules and solids were relaxed in rev-vdW-DF2 too, in cells and meshes of their own, and each method has one cutoff for them and the slab. Atoms count as bonded within 1.22 times the sum of their covalent radii plus 0.1 Å, and hollows of different stacking aren't told apart.", "search": "The learned potential PET-MAD began 18 scans and 40 guesses with the bonds half made, and refined the lowest, which it also tried at 24 other places. Another learned potential climbed from 32 copies of the lowest tops. DFT tried 4 of the lowest paths, and a lower one may exist. Moves between sites and conformers are taken to be faster than the step. One calculator jumped between all these structures, which is the likely cause of any warning on its trajectory's energy.", "known_errors": ["Against 15 barriers of small molecules on Ru, Rh, Ir and NiAl, derived from measurements (three are those of functionals that match molecular beams, one of them RPBE), the mean absolute error was 0.41 eV (46% of the mean size) in rev-vdW-DF2, 0.50 (55%) in r²SCAN+rVV10, 0.35 (39%) in optB88-vdW and 0.16 (18%) in RPBE. On average rev-vdW-DF2 put the 7 from the gas 0.56 eV (77%) too low, the 5 splittings on the surface 0.29 eV (31%) too low and the 3 recombinations 0.28 eV (22%) too high. In rev-vdW-DF2, 29 differences between them of over 0.2 eV (0.87 on average) were 58% off, and 86% had the right sign. So rev-vdW-DF2 missed our pass mark (0.2 eV and 25%, with differences under 50% off and 85% right in sign). RPBE met it. Trends between faces are barely tested. No measured case had a halogen, a precursor or a large ligand, or was on Mo or a silicide.", "A random 162 steps were searched again on PET-MAD alone, about three times as hard and from another seed. In rev-vdW-DF2 its top was over 0.1 eV lower (about 14% of a typical barrier) in 24, and that much higher in 11. Only 10 of the lower ones were converged saddles that lead to the products, and those were at most 0.5 eV lower.", "As a test of the program alone, VASP made r²SCAN+rVV10 single points on the same structures for 1099 steps of smaller fragments without spin. Its barriers differed from our DFT code's by a mean 0.004 eV (0.6% of their mean size), and by at most 0.03."], "outcome": "The top is a saddle that was converged on DFT's forces, with a negative curvature along its mode. DFT relaxations from its two sides gave the structures before and after it. Those could stop at 0.05 eV/Å, so either may be a shelf and no true minimum.", "top_above_the_reactants_eV": {"rev-vdW-DF2": 0.31, "r²SCAN+rVV10": 0.3, "optB88-vdW": 0.39, "RPBE": 0.39, "range": "0.09 eV, 26% of their mean size (0.09 eV without RPBE)"}, "top_above_the_free_molecule_eV": {"rev-vdW-DF2": -0.67, "r²SCAN+rVV10": -0.98, "optB88-vdW": -0.7, "RPBE": 0.7, "range": "1.68 eV, 220% of their mean size (0.31 eV without RPBE)", "signs": "differ, but only by RPBE's"}, "reaction_energy_eV": {"rev-vdW-DF2": -0.67, "r²SCAN+rVV10": -0.85, "optB88-vdW": -0.54, "RPBE": -0.43, "range": "0.42 eV, 67% of their mean size (0.31 eV without RPBE)", "signs": "agree"}, "rates": {"about": "By transition-state theory, at kT/h over the highest in free energy of the top and the two sides, with no tunnelling, diffusion or count of equivalent paths. Where two fragments meet, a constant is per site, and is to be multiplied by both coverages. The adsorbate's atoms vibrate harmonically on a rigid slab, with imaginary modes and those under 50 cm⁻¹ raised to that, which understates the entropy of what is loosely bound.", "°C": [200, 300, 400], "forward": {"rev-vdW-DF2_zero_point_change_to_the_top_eV": -0.1, "rev-vdW-DF2_prefactor_over_the_top_at_300_°C_per_s": "4.3e+12", "log10_rate_constant_per_s": {"rev-vdW-DF2": [10.3, 10.8, 11.1], "r²SCAN+rVV10": [10.5, 10.9, 11.2], "optB88-vdW": [9.6, 10.2, 10.6], "RPBE": [9.6, 10.2, 10.6], "range": [0.9, 0.7, 0.6], "range_without_RPBE": [0.9, 0.7, 0.6]}}, "backward": {"rev-vdW-DF2_zero_point_change_to_the_top_eV": 0.06, "rev-vdW-DF2_prefactor_over_the_top_at_300_°C_per_s": "2.1e+13", "log10_rate_constant_per_s": {"rev-vdW-DF2": [2.2, 4.1, 5.5], "r²SCAN+rVV10": [0.4, 2.7, 4.3], "optB88-vdW": [2.8, 4.7, 6.0], "RPBE": [3.9, 5.6, 6.8], "range": [3.5, 2.9, 2.5], "range_without_RPBE": [2.4, 2.0, 1.7]}}, "from_the_gas": {"about": "Of an ideal gas that is trapped at every collision, and then either leaves or takes this step, on 15 sites a nm².", "collisions_per_site_and_s_at_10_Pa": [7600.0, 6900.0, 6400.0], "log10_chance_per_collision": {"rev-vdW-DF2": [0.0, 0.0, 0.0], "r²SCAN+rVV10": [0.0, 0.0, 0.0], "optB88-vdW": [0.0, 0.0, 0.0], "RPBE": [-10.6, -9.4, -8.5], "range": [10.6, 9.4, 8.5], "range_without_RPBE": [0.0, 0.0, 0.0]}}}, "in_rev-vdW-DF2": {"apart": {"cyclo[CH2CH2CH2CH2CH2CH2CH2CH2]*": "H to 1 Ir", "cyclo[CH2CH2CH2CH2CH2CH2CH2CH]*": "C to 1 Ir; H to 1 Ir", "H*": "H to 2 Ir"}, "along_the_path": {"before": {"eV_against_the_top_on_the_structures_mesh": -0.29, "parting_C4–H6_Å": 1.16, "bonded": "H to 1 Ir"}, "top": {"eV_against_the_top_on_the_structures_mesh": 0.0, "parting_C4–H6_Å": 1.52, "bonded": "C to 1 Ir; H to 1 Ir"}, "after": {"eV_against_the_top_on_the_structures_mesh": -0.37, "parting_C4–H6_Å": 2.3, "bonded": "C to 1 Ir; H to 1 Ir"}}, "at_the_top": {"bonds_to_the_slab_Å": {"C4–Ir(s)": [2.27], "H6–Ir(s)": [1.63]}, "own_bonds_Å": {"C1–C4": 1.53, "C4–C7": 1.53, "C7–C10": 1.53, "C10–C13": 1.54, "C13–C16": 1.54, "C16–C19": 1.54, "C1–C22": 1.53, "C19–C22": 1.53}, "bader_charge_e": 0.08, "bader_charges_e": {"C1": 0.05, "C4": -0.1, "C7": 0.03, "C10": 0.04, "C13": 0.04, "C16": 0.03, "C19": 0.05, "C22": 0.05}, "work_function_eV": {"clean": 5.53, "with_it": 4.66}, "d_band_centre_of_the_bonded_atoms_when_clean_eV": -1.9, "largest_move_of_a_slab_atom_Å": 0.07, "wavenumbers_cm-1": "761i 28 39 46 72 112 161 181 233 263 276 334 345 406 463 495 557 590 722 748 787 798 804 838 889 934 956 971 981 1034 1059 1081 1089 1093 1121 1164 1178 1213 1222 1242 1266 1272 1306 1310 1318 1325 1334 1345 1353 1371 1412 1419 1426 1428 1440 1445 2083 2498 2830 2888 2899 2908 2909 2915 2923 2926 2934 2935 2948 2952 2955 2961", "structure_Å": "C1 0.00 0.00 3.01; H2 -0.65 0.68 2.42; H3 -0.66 -0.78 3.42; C4 1.03 -0.62 2.07; H5 1.48 0.16 1.45; H6 0.11 -1.75 1.64; C7 2.13 -1.46 2.71; H8 2.30 -2.40 2.09; H9 1.81 -1.85 3.70; C10 3.50 -0.77 2.78; H11 3.81 -0.53 1.75; H12 4.23 -1.51 3.15; C13 3.63 0.51 3.63; H14 4.70 0.77 3.61; H15 3.39 0.30 4.68; C16 2.82 1.72 3.12; H17 3.43 2.63 3.22; H18 2.66 1.62 2.04; C19 1.48 1.99 3.84; H20 0.89 2.70 3.24; H21 1.70 2.51 4.79; C22 0.61 0.78 4.19; H23 1.18 0.08 4.82; H24 -0.23 1.12 4.82; Ir(s) 0.27 -1.37 0.06"}}, "notes": ["In RPBE the reactant lies above the free molecule at this structure, so that method's rates here mean little.", "No barrier was sought between the gas and its adsorbed state."], "run_times": ["a search for a fragment's poses with the learned potential PET-MAD (96 atoms): 1,696 s on 16 vCPUs (Intel Xeon).", "a search for a step's saddles with the learned potential PET-MAD (96 atoms): 582 s on 16 vCPUs (AMD EPYC).", "rev-vdW-DF2 search for a saddle and its ends in our DFT code, with the learned potential PET-MAD choosing the steps, 2 runs (96 atoms): 1,059 to 1,681 s each on 16 vCPUs (AMD EPYC, Intel Xeon).", "rev-vdW-DF2 relaxation of a slab in our DFT code (72 atoms): 37 s on 16 vCPUs (AMD EPYC).", "rev-vdW-DF2 single point on a slab in our DFT code, with a search for lower electronic states, 3 runs (72 to 96 atoms): 43 to 546 s each on 16 vCPUs (AMD EPYC).", "r²SCAN+rVV10 single point on a slab in our DFT code, with a search for lower electronic states, 2 runs (72 to 96 atoms): 302 to 321 s each on 16 vCPUs (AMD EPYC, Intel Xeon).", "optB88-vdW single point on a slab in our DFT code, with a search for lower electronic states, 2 runs (72 to 96 atoms): 76 to 83 s each on 16 vCPUs (AMD EPYC).", "RPBE single point on a slab in our DFT code, with a search for lower electronic states, 2 runs (72 to 96 atoms): 53 to 62 s each on 16 vCPUs (AMD EPYC).", "searches for saddles and their ends with a learned potential, and not DFT (96 atoms): 17 s on one shared H100.", "rev-vdW-DF2 force constants of an adsorbate by finite differences in our DFT code, 4 runs (96 atoms): 663 to 874 s each on 16 vCPUs (AMD EPYC)."]}